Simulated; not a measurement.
{"formula": "ZrMo2", "space_group": "Fd-3m", "property": "relaxed structure and ground state", "method": {"name": "r²SCAN-L", "program": "VASP 6.6.1", "in_general": "The crystal is relaxed with density functional theory in VASP, a plane-wave PAW code, using r²SCAN-L, a meta-GGA functional that takes the density's Laplacian in place of the orbitals' kinetic energy, with spin. DFT starts from a learned potential's guess (PET-MAD or PET-OMat) where that lies near the starting structure, and from the starting structure too where the guess goes far. A few collinear magnetic orders are tried wherever a moment survives, and the relaxation keeps the starting symmetry unless such an order lowers it. All this is at 0 K, for perfectly ordered crystals, without zero-point energy, spin–orbit coupling, a Hubbard U or long-range dispersion forces. VASP gives the energies, forces and stresses, and our own optimiser moves the atoms and the cell, with the stress corrected for the finite cutoff. With moments it converges badly in VASP at these settings. In our tests on 16 small magnets a tenth of its runs failed, and only four crystals had a result after four or more hours on 16 CPUs. Four elements that it doesn't take here converged in it to energies that seem too low by over 0.1 eV per atom, and a compound could do the same.", "caveats": ["In our tests this functional took one or more elements, which it isn't run on, to energies that seem too low by over 0.1 eV per atom. A compound could do the same."]}, "structure": {"origin_choice": 2, "cell": {"a": 7.607}, "sites": [["Zr", "8a", 0.125, 0.125, 0.125], ["Mo", "16d", 0.5, 0.5, 0.5]], "relaxed_in": "r²SCAN-L", "starting_structure": "a measured one from the Crystallography Open Database", "before_relaxation": {"space_group": "Fd-3m", "origin_choice": 2, "cell": {"a": 7.587}, "sites": [["Zr", "8a", 0.125, 0.125, 0.125], ["Mo", "16d", 0.5, 0.5, 0.5]]}}, "values": {"volume_Å3_per_atom": 18.34, "density_g_per_cm3": 8.54, "formation_energy_eV_per_atom": -0.135, "band_gap_eV": 0.0, "magnetic_order": "none"}, "measured": ["Measured at an unlisted temperature: a = 7.587 Å (Rapp, Journal of the Less-Common Metals 21, 27, 1970; COD 1522745). The relaxed volume is 0.8% larger."], "notes_on_the_results": {"notes": ["Relaxed ZrMo₂: space group Fd-3m, 6 atoms in the primitive cell, 18.34 Å³ per atom, 8.54 g/cm³", "Neighbours: Zr has 12 Mo at 3.15 Å and 4 Zr at 3.29 Å. Mo has 6 Mo at 2.69 Å and 6 Zr at 3.15 Å [icosahedron].", "Formation energy: −0.135 eV per atom, from hcp Zr (space group P6_3/mmc) and bcc Mo (space group Im-3m).", "Magnetism: no moments. No lower state came from starting with parallel spins.", "Band gap (r²SCAN-L): none, so it is a metal. The density of states at the Fermi level, averaged over about 0.1 eV, is 0.53 per eV per atom."]}, "run_times": {"this_calculation": ["VASP, r²SCAN-L single point, 4 runs (6 atoms): from 88 s (6×6×6 k-mesh, light settings) to 4.6 min (6×6×6 k-mesh, spin-polarised, light settings) on 4 vCPUs (AMD EPYC), summing to 11 min.", "The learned potential PET-OMat, finite-difference Hessian to precondition DFT's relaxation (6 atoms): 7 s on 4 vCPUs (AMD EPYC).", "VASP, r²SCAN-L relaxation (6 atoms, 6×6×6 k-mesh, 3 steps): 5.7 min on 4 vCPUs (AMD EPYC).", "VASP, r²SCAN-L single point with band energies (6 atoms, 432 k-points, bands at 45 k-points): 5.0 min on 4 vCPUs (AMD EPYC).", "Together these used 89 vCPU-minutes."]}}